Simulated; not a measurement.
{"formula": "C7H8Cl3N4ORe", "space_group": "P-1", "property": "orbital make-up of the electronic states", "method": {"name": "r²SCAN+rVV10, with Löwdin's projections of the states", "program": "our DFT code", "known_error": "In our tests on 61 crystals, our DFT code and VASP agreed within 0.05 eV on a centre and 1 point on a share nine times in ten, but another choice of orbitals often changes a share by 10 to 60% of itself, and typically moves a centre by 0.1 eV, or by 0.3 for an early metal's d and 0.7 for a metal's p."}, "notes": ["Our DFT code projects the states on free atoms' orbitals, made orthogonal by Löwdin's method, and our own script averages over energy, so counts and shares are approximate.", "A shell's centre is the mean energy of the middle 80% of its filled states, over all its element's atoms, and its marks are the means around their 10% and 90% points. Its count includes its share of the bonds, so a formally empty shell has one too.", "Energies are from the valence-band top, and states are counted down to −12 eV. A shell may have gaps between its marks, so its centre is a mean and needn't be a level. Weight in a distant band can pull a mark far out, and the centre too.", "The shares of the highest filled and the lowest empty state are means over any states that are degenerate with them. Those within 0.3 eV can differ, since a flatter band nearby can outweigh that state.", "The rest of the states lies in shells that aren't named, such as most elements' outer s, or in no orbital, as between the atoms. Most metals' empty p shells aren't projected on, so their neighbours' counts and shares take in part of that weight.", "These states are calculated without spin–orbit coupling, which would split Re 5d."], "caution": "Some of these results are doubtful; see the notes after them.", "structure": {"cell": {"a": 6.733, "b": 7.399, "c": 12.209, "alpha": 104.14, "beta": 97.23, "gamma": 102.03}, "sites": [["Re", "2i", 0.1223, 0.1954, 0.2186], ["C", "2i", 0.058, 0.7643, 0.2468], ["C", "2i", 0.1925, 0.8795, 0.4591], ["C", "2i", 0.277, 0.1905, 0.4727], ["C", "2i", 0.2803, 0.0582, 0.5364], ["C", "2i", 0.3147, 0.3339, 0.8487], ["C", "2i", 0.32, 0.0671, 0.8985], ["C", "2i", 0.4421, 0.2477, 0.9056], ["O", "2i", 0.2795, 0.0825, 0.1484], ["N", "2i", 0.1302, 0.2068, 0.8087], ["N", "2i", 0.1295, 0.0431, 0.841], ["N", "2i", 0.1393, 0.9078, 0.3561], ["N", "2i", 0.1929, 0.0985, 0.3625], ["H", "2i", 0.0225, 0.6241, 0.263], ["H", "2i", 0.1719, 0.7687, 0.1908], ["H", "2i", 0.1653, 0.7362, 0.4694], ["H", "2i", 0.328, 0.3453, 0.4993], ["H", "2i", 0.3408, 0.0873, 0.6266], ["H", "2i", 0.3404, 0.4735, 0.833], ["H", "2i", 0.3565, 0.9506, 0.9286], ["H", "2i", 0.398, 0.6916, 0.0538], ["Cl", "2i", -0.0025, 0.6746, 0.9285], ["Cl", "2i", 0.1254, 0.6685, 0.6737], ["Cl", "2i", 0.3644, 0.4913, 0.311]], "relaxed_in": "r²SCAN+rVV10", "starting_structure": "a measured one from the Crystallography Open Database"}, "values": {"filled_shells": {"Re 5d": {"electrons_per_atom": 4.7, "centre_eV": -4.03, "lower_mark_eV": -6.8, "upper_mark_eV": -0.1}, "C 2p": {"electrons_per_atom": 2.8, "centre_eV": -6.07, "lower_mark_eV": -10.6, "upper_mark_eV": -2.0}, "O 2p": {"electrons_per_atom": 4.4, "centre_eV": -5.23, "lower_mark_eV": -6.3, "upper_mark_eV": -2.8}, "N 2p": {"electrons_per_atom": 3.1, "centre_eV": -6.55, "lower_mark_eV": -11.3, "upper_mark_eV": -2.1}, "H 1s": {"electrons_per_atom": 0.7, "centre_eV": -7.28, "lower_mark_eV": -10.7, "upper_mark_eV": -5.3}, "Cl 3p": {"electrons_per_atom": 5.5, "centre_eV": -2.67, "lower_mark_eV": -4.4, "upper_mark_eV": -1.6}}, "shares_within_0.3_eV_of_the_valence_band_top_percent": {"Re 5d": 63, "Cl 3p": 27, "C 2p": 5, "N 2p": 2, "the rest": 2}, "shares_within_0.3_eV_of_the_conduction_band_bottom_percent": {"Re 5d": 56, "O 2p": 25, "Cl 3p": 9, "C 2p": 6, "N 2p": 2, "the rest": 3}, "shares_of_the_highest_filled_state_percent": {"Re 5d": 63, "Cl 3p": 28, "C 2p": 5, "N 2p": 2, "the rest": 2}, "shares_of_the_lowest_empty_state_percent": {"Re 5d": 54, "O 2p": 25, "C 2p": 8, "Cl 3p": 7, "N 2p": 3, "the rest": 3}}, "ground_state": {"method": "r²SCAN+rVV10", "program": "our DFT code", "energy_above_hull_meV_per_atom": 279, "magnetic_order": "none"}, "notes_on_the_results": {"notes": ["What a shell has below the lowest energy that is counted, as in the 2s bands of N, O and F, is left out, so its count can be short. That limit may run through a band here, so the marks and centres of C 2p, N 2p and H 1s may depend on it.", "The remaining notes are on the crystal's structure and ground state.", "In our tests on crystals of molecules, so narrow a gap in r²SCAN+rVV10 was typically 25 to 40% narrower than HSE06's."]}, "run_times": {"this_property": ["Our DFT code, r²SCAN+rVV10 single point with density of states (48 atoms, 48 k-points, 360-point k-mesh for the density of states): 2.0 min on 16 vCPUs (AMD EPYC)."]}}